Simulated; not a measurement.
{"formula": "YCu3Ga2", "space_group": "Cmmm", "property": "plasma frequency and Fermi velocity", "method": {"name": "r²SCAN", "program": "The DFT code and BoltzTraP2 26.3.1", "known_error": "In our tests on 28 metals, its plasma frequencies missed the measured ones by 13% in the median and were mostly too high, most of all in the magnets Fe and FeSn, at 1.7 and 2.6 times the measured."}, "notes": ["BoltzTraP2 interpolated the bands from 910 irreducible k-points. The sums over the Fermi surface are at 300 K, without spin–orbit coupling. The plasma frequency is Drude's, unscreened. All electrons are taken to have one mean free path λ, which isn't calculated. Correlations that make electrons heavier are left out."], "caution": "The crystal's structure or ground state is in some doubt; see the notes after the results.", "values": {"plasma_frequency_eV": 5.78, "rms_fermi_velocity_1e5_m_per_s": 7.69, "resistivity_times_mean_free_path_1e-16_ohm_m2": 11.8, "lowest_plasma_frequency_eV": 5.58, "highest_plasma_frequency_eV": 5.97, "resistivity_times_mean_free_path_along_best_axis_1e-16_ohm_m2": 11.5, "resistivity_times_mean_free_path_along_worst_axis_1e-16_ohm_m2": 12.4}, "structure": {"cell": {"a": 5.181, "b": 8.74, "c": 4.096}, "sites": [["Y", "2a", 0, 0, 0], ["Cu", "2c", 0.5, 0, 0.5], ["Cu", "4i", 0, 0.3377, 0], ["Ga", "4f", 0.25, 0.25, 0.5]], "relaxed_in": "r²SCAN", "starting_structure": "a calculated one, made by putting other elements into a structure from the Materials Project or the Crystallography Open Database and relaxing it with the learned potential PET-OMat"}, "ground_state": {"method": "r²SCAN", "program": "dft", "energy_above_hull_meV_per_atom": 0, "magnetic_order": "none"}, "notes_on_the_results": {"notes": ["The plasma frequency is 5.97 eV along a, 5.78 along c and 5.58 along b, with a root mean square of 5.78. On their own k-mesh, these sums have 0.33 states per eV and atom at the Fermi level.", "The resistivity times λ is 11.5 × 10⁻¹⁶ Ω m² along a, 11.7 along c and 12.4 along b, with a harmonic mean of 11.8.", "The remaining notes are on the crystal's structure and ground state.", "Learned potentials relaxed some other structures of this formula and put them higher, and DFT didn't calculate them, so one may still be lower."]}, "run_times": {"this_property": ["r²SCAN single point with band energies, 3 runs (6 atoms, 504 k-points): from 17 s (bands at 138 k-points) to 23 s (bands at 320 k-points) on 4 vCPUs (AMD EPYC), summing to 62 s.", "r²SCAN single point with band energies, 2 runs (6 atoms, 504 k-points): 9 s (bands at 360 k-points) and 13 s (bands at 910 k-points) on 16 vCPUs (AMD EPYC).", "BoltzTraP2, band interpolation and Boltzmann transport, 3 runs (6 atoms, 5 bands): from 11 s (138 irreducible k-points) to 13 s (910 irreducible k-points) on 4 vCPUs (AMD EPYC), summing to 35 s.", "Together these used 12 vCPU-minutes."]}}